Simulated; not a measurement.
{"step": "Ru(CO)4* → Ru(CO)3* + CO*", "covered_by": "H*, 10 in the cell, or 10.3 a nm²", "face": "CsCl-type RuSi(110)", "about": "Part of a network of reactions for the thermal atomic layer deposition of RuSi on itself. The slab was cut from the crystal at rev-vdW-DF2's lattice (a = 2.931 Å), and is 6.3 Å thick, with its lowest 50% of atoms held and Ru and Si outermost. In rev-vdW-DF2 it had the lowest surface energy of 8 endings of 5 low-index faces that aren't polar, each in its smallest cell, at chemical potentials midway between those of the film's equilibria with its two neighbouring solids. In rev-vdW-DF2's tests of this slab with Cl, CO and an adatom, a finer k-mesh than the energies' moved an energy of adsorption by up to 0.03 eV (1.5%), a wider cell (where the site was the same) by 0.02 eV (1.1%), and more held layers by 0.04 eV (2.2%), where the percentages are of those energies' mean size. The film is taken to be this form of the crystal, though it may grow in another, or be amorphous.", "method": "Plane-wave PAW DFT in our DFT code. rev-vdW-DF2 made the structures and vibrations, from starts that learned potentials proposed, and r²SCAN+rVV10, optB88-vdW and RPBE are single points on those structures. optB88-vdW is close kin to rev-vdW-DF2, so their agreement shows little. RPBE has no dispersion, so it binds large fragments too weakly, to the slab and to each other. A star marks what is adsorbed. Energies are electronic, with no zero-point energy unless they say so. PET-MAD ran with D3 dispersion. The slab is Ru32Si32, with its lowest 32 atoms held, in a cell of 0.97 nm² by 22.5 Å, with a dipole correction. Its k-mesh is 2×2 shifted for structures and 3×3 for energies, which are extrapolated from a Gaussian smearing of 0.2 eV. Each energy had a search for lower electronic states. rev-vdW-DF2's also tested for a magnet, and the other methods have spin only where it found one. In a bond or a structure the slab's atoms are marked (s) and the layer's (l), and z is from the slab's highest atom under the layer alone. Atoms count as bonded within 1.22 times the sum of their covalent radii plus 0.1 Å, and hollows of different stacking aren't told apart. Wavenumbers are with the slab held still, so by the reduced mass the stretch of a bond to one of its atoms is too low, by up to about half where that atom is much the lighter. The layer is held still too, so the stretch of a heavy atom's bond to one of its light atoms can be several times too low. The layer's copies are spectators, and whatever the equation names is added to them. Every structure has that same count, which stay whole on the slab but are arranged anew, and its energy is taken against the layer alone, as its own search arranged it, which needn't be the lowest way. What is added can squeeze the spectators into the rest of a small cell, which can cost more than on a wide face at this coverage. Only a metal atom that is added, bare or in a complex, may bond to spectators, and not if one of its ligands is their like. Any other bond to one counts as another species, and so as another step. Whether such a layer would form, or last at a process's temperature, isn't tested here. Each reactant and product is at its lowest found, in a cell of its own with the whole layer. But Ru(CO)4* was sought by landing the free molecule, so a lower form may lie behind a barrier. A path may pass through such a form, and the values still count from the given one.", "the_layer_alone_in_rev-vdW-DF2": {"copies_by_their_bonds": {"H to 1 Ru": 10}}, "search": "The learned potential PET-MAD began 18 scans and 40 guesses with the bonds half made, tried tops in 64 further arrangements of the spectators, and refined the lowest. DFT tried 1 of its lowest paths, and a lower one may exist. Moves between sites, of the spectators too, are taken to be faster than the step.", "known_errors": ["Against 15 barriers of small molecules on Ru, Rh, Ir and NiAl, derived from measurements (three are those of functionals that match molecular beams, one of them RPBE), the mean absolute error was 0.41 eV (46% of the mean size) in rev-vdW-DF2, 0.50 (55%) in r²SCAN+rVV10, 0.35 (39%) in optB88-vdW and 0.16 (18%) in RPBE. On average rev-vdW-DF2 put the 7 from the gas 0.56 eV (77%) too low, the 5 splittings on the surface 0.29 eV (31%) too low and the 3 recombinations 0.28 eV (22%) too high. In rev-vdW-DF2, 29 differences between them of over 0.2 eV (0.87 on average) were 58% off, and 86% had the right sign. So rev-vdW-DF2 missed our pass mark (0.2 eV and 25%, with differences under 50% off and 85% right in sign). RPBE met it. Trends between faces are barely tested. No measured case had a halogen, a precursor or a large ligand, or was on Mo or a silicide.", "In all 26 whole reactions that were checked against tabulated enthalpies (of metal halides, carbonyls and RuO₄), all four methods put the way from the gaseous precursor to the film too far uphill, by a mean 1.6 to 1.9 eV a molecule (47% to 57% of the mean size). Their spread doesn't show this error, and how it's shared among the steps is unknown.", "That check is of clean faces. Among spectators only two values were checked, water's binding among O on Ru and CO's barrier to burning among O on Rh (with 0.44 of a layer, against the measured 0.5), and the mean absolute error was 0.18 eV (20% of the mean size) in rev-vdW-DF2, 0.33 (37%) in r²SCAN+rVV10, 0.18 (21%) in optB88-vdW and 0.27 (30%) in RPBE. These are too few for a pass.", "A lower arrangement may exist. A fragment that is no step's reactant has seldom had such a start.", "Of 161 random states and tops on covered faces, a search twice as long from another seed found one lower by over 0.1 eV for 29 (18%), by 1.12 eV at most, and only a higher one for 25. It found one for 1 of the 2 that had none.", "In 14 random cases with no spin in the narrower cells, VASP's r²SCAN+rVV10 gave the saddles' heights over their two ends within 0.008 eV of this program's on average (1.0% of their mean size), and 0.04 eV at worst."], "outcome": "On the lowest proposed path DFT couldn't converge this step's saddle, so the barrier is only an estimate, which may be too high or too low. The top is no stationary point: DFT relaxed it with its reacting coordinates held where PET-MAD's path was highest, and with springs on any other bond within the adsorbate that was about to part. ", "top_above_the_reactants_eV": {"clean": {"rev-vdW-DF2": 0.32, "r²SCAN+rVV10": 0.38, "optB88-vdW": 0.3, "RPBE": 0.29}}, "top_above_the_free_molecule_eV": {"clean": {"rev-vdW-DF2": -3.02, "r²SCAN+rVV10": -3.31, "optB88-vdW": -2.94, "RPBE": -1.55}}, "entrance": "PET-MAD pressed the molecule through the layer onto the slab and lifted it off in several ways, and DFT relaxed only the highest point of the lowest one or two, with the height of its centre held and springs that keep its bonds from stretching far, which can raise it. A point whose layer then moved by over 0.8 Å is passed over, so the easiest way in may be lower. It lay 3.6 Å from the slab, and at -0.50 eV against the free molecule in rev-vdW-DF2. So no clear barrier over the gas was seen, but the potential may hide one further in. The layer moved by up to 0.5 Å in that relaxation, so a point further in may lie higher.", "in_rev-vdW-DF2": {"apart": {"Ru(CO)4*": "Ru to 2 Ru and 2 Si; C to 1 Ru (×2)"}, "at_the_top": {"bonds_to_the_slab_Å": {"Ru1–Si(s)": [2.42, 2.89], "Ru1–Ru(s)": [2.71], "C4–Ru(s)": [2.14], "C6–Ru(s)": [1.9]}, "own_bonds_Å": {"Ru1–C2": 1.88, "C2–O3": 1.15, "Ru1–C4": 2.0, "C4–O5": 1.18, "C6–O7": 1.16, "Ru1–C8": 1.91, "C8–O9": 1.15}, "bader_charge_e": -0.42, "bader_charges_e": {"Ru1": 0.43, "C2": 0.94, "O3": -1.08, "C4": 0.77, "O5": -1.1, "C6": 0.88, "O7": -1.1, "C8": 0.94, "O9": -1.09}, "work_function_eV": {"the_layer_alone": 5.34, "with_it": 5.49}, "wavenumbers_cm-1": "13 47 58 67 77 84 89 119 126 160 212 354 396 399 414 418 450 459 466 478 486 520 566 1802 1954 1976 2026", "to_the_nearest_spectators_Å": ["Ru1–H(l) 2.38", "O5–H(l) 2.50", "C6–H(l) 2.79"], "structure_Å": "Ru1 0.00 0.00 1.95; C2 0.35 1.46 3.08; O3 0.58 2.37 3.75; C4 1.91 -0.58 2.01; O5 2.75 -0.84 2.80; C6 -2.29 2.28 1.91; O7 -2.61 2.47 3.00; C8 -1.03 -0.84 3.31; O9 -1.64 -1.38 4.13; Si(s) 0.70 1.99 -0.03; Si(s) -1.14 -0.32 -0.16; Ru(s) 1.75 -0.29 -0.10; Ru(s) -1.83 2.03 0.08; H(l) 0.04 -2.35 1.56; H(l) 4.17 -2.22 1.27; H(l) -4.41 4.01 1.34"}}, "notes": ["The clean face's top is no saddle."], "doubts": ["Some of these results are doubtful; see the notes after them."], "notes_on_the_results": {"doubts": ["On PET-MAD 12 of 56 starts of Ru(CO)4* broke up, so it may split where it reaches the slab, as most of those starts put it in a ready hole in the layer. Its state is only the lowest that stayed whole.", "On PET-MAD 27 of 112 starts of Ru(CO)4* on the clean face broke up, so it may split as it lands. Its state is only the lowest that stayed whole."]}, "run_times": ["a search for a fragment's layers with the learned potential PET-MAD (87 atoms): 1,477 s on 16 vCPUs (AMD EPYC).", "anneals by molecular dynamics, and relaxations with a learned potential, and not DFT (74 atoms): 25 s on one shared H100.", "relaxations with a learned potential, and not DFT (74 atoms): 1 s on one shared H100.", "rev-vdW-DF2 relaxation of a slab in our DFT code, 5 runs (74 atoms): 36 to 71 s each on 16 vCPUs (AMD EPYC).", "rev-vdW-DF2 single point on a slab in our DFT code, with a search for lower electronic states, 3 runs (74 to 83 atoms): 20 to 553 s each on 16 vCPUs (AMD EPYC, Intel Xeon).", "a search for a fragment's poses with the learned potential PET-MAD (73 atoms): 1,102 s on 16 vCPUs (AMD EPYC).", "a search for a step's saddles with the learned potential PET-MAD, 2 runs (73 to 83 atoms): 1,013 to 2,124 s each on 16 vCPUs (AMD EPYC, Intel Xeon).", "a search for a fragment's poses among spectators with the learned potential PET-MAD (83 atoms): 814 s on 16 vCPUs (AMD EPYC).", "rev-vdW-DF2 search for a saddle and its ends in our DFT code, with the learned potential PET-MAD choosing the steps (83 atoms): 3,675 s on 16 vCPUs (Intel Xeon).", "r²SCAN+rVV10 single point on a slab in our DFT code, with a search for lower electronic states, 2 runs (74 to 83 atoms): 94 to 261 s each on 16 vCPUs (AMD EPYC, Intel Xeon).", "optB88-vdW single point on a slab in our DFT code, with a search for lower electronic states, 2 runs (74 to 83 atoms): 30 to 44 s each on 16 vCPUs (AMD EPYC).", "RPBE single point on a slab in our DFT code, with a search for lower electronic states, 2 runs (74 to 83 atoms): 21 to 47 s each on 16 vCPUs (AMD EPYC).", "rev-vdW-DF2 force constants of an adsorbate by finite differences in our DFT code, 2 runs (83 atoms): 641 to 769 s each on 16 vCPUs (Intel Xeon)."]}